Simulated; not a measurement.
{"formula": "TaON", "space_group": "C2/m", "property": "point defect", "of": {"defect": "Nd on Ta's site", "site": ["Ta", "4i", 0.1023, 0, 0.2078]}, "method": {"name": "HSE06 supercell at one k-point, with the atoms held where r²SCAN left them after a search in PBEsol, and corrected for its size, with the 4f electrons of Nd held in the core, as many as Nd³⁺ has", "program": "VASP 6.6.1, with our DFT code for the band gap and the permittivities, and pydefect 0.10.1 for the correction", "known_error": "This sort of defect wasn't checked systematically, but donors' levels deeper than 0.1 eV were 0.3 eV from measured ones on average, and anion vacancies' 0.5 eV; any level at which the 4f shell of Nd gains or loses an electron is missing, and so is any charge that needs one."}, "notes": ["VASP then ran HSE06 on six of the defect's structures and on the perfect cell, with the atoms held. Those are the states that were stable in r²SCAN or might become so, and the hybrid hasn't tested any other charge. The valence-band top is the perfect cell's highest level, moved by r²SCAN's step from its k-point to the true top, and the gap of 3.4 eV is HSE06's by our DFT code. These values leave out spin–orbit coupling, which hardly changes the ground state's gap.", "In such a compound of Ta, HSE06's gap may be too wide as well as too narrow, and the levels' depths err with it.", "The remaining notes are on the crystal's structure and ground state.", "A real form can lie above another if it is made at high pressure or temperature. DFT can also misrank two forms, as r²SCAN puts rutile above anatase, and hcp Co above bcc.", "The gap in r²SCAN is typically 20 to 30% too narrow, by our tests."], "caution": "Some of these results are doubtful; see the notes after them.", "values": {"host_band_gap_eV": 3.38, "stable_charges": [1, 0, -2], "further_charges_may_be_stable": true, "transition_levels": [{"charges": "+1/0", "above_valence_band_eV": 1.01, "below_conduction_band_eV": 2.36}, {"charges": "0/-2", "above_valence_band_eV": 1.6, "below_conduction_band_eV": 1.78}]}, "structure": {"cell": {"a": 13.063, "b": 3.857, "c": 6.722, "beta": 107.68}, "sites": [["Ta", "4i", 0.1023, 0, 0.2078], ["Ta", "4i", 0.1885, 0, 0.8049], ["O", "4i", 0.1403, 0, 0.5065], ["O", "4i", 0.3649, 0, 0.7892], ["N", "4i", 0.0543, 0, 0.863], ["N", "4i", 0.2586, 0, 0.1476]], "relaxed_in": "r²SCAN", "starting_structure": "a measured one from the Crystallography Open Database"}, "ground_state": {"method": "r²SCAN", "program": "our DFT code", "energy_above_hull_meV_per_atom": 42, "magnetic_order": "none"}, "notes_on_the_results": {"notes": ["Charges from +2 to −2 were calculated, in a supercell of 72 atoms whose images lie 9.7 Å apart. There, at one mean-value k-point, away from Γ, VASP relaxed 14 defect structures with PBEsol, and then, with r²SCAN, the best at each charge that the defect held. A relaxation stops, often at its first step in the second functional, once it is predicted to gain under 4 meV more in the first or 8 meV in the second, and that gain is counted. One that runs out of steps may have up to 50 meV left. The size correction (after Kumagai and Oba) uses a static permittivity of 31 to 41 by axis. Of two sites it is on the one that is lowest at a charge of −2, by 0.31 eV in PBEsol. Its other charges were started only there, and on another site its levels may differ.", "A charge of +2 isn't counted, since its last carriers may belong to the host, and stay near the defect only in so small a cell. But it may be a real state of the defect.", "As the Fermi level rises through the gap, the defect's charge seems to go from +2 to +1, then 0, then −2. (+2/+1) isn't settled, and came out 0.29 eV above the valence-band top and 3.09 eV below the conduction-band bottom. (+1/0) lies 1.01 eV above the valence-band top and 2.36 eV below the conduction-band bottom. (0/−2) lies 1.60 eV above the valence-band top and 1.78 eV below the conduction-band bottom. It takes more than one electron at once (negative U), and there the charge −1 lies 0.60 eV higher.", "Counting from the valence-band top, the study from r²SCAN's energies, in the same gap, has (+1/0) at 1.10 eV; (0/−2) at 1.58 eV.", "At a charge of −2, it has 3 O at 2.14 to 2.21 Å and 3 N at 2.22 to 2.55 Å, where Ta had 3 O at 1.92 to 1.97 Å and 3 N at 1.95 to 2.21 Å. At a charge of 0, it has 3 O at 2.16 to 2.27 Å and 3 N at 2.42 to 2.64 Å, where Ta had 3 O at 1.92 to 1.97 Å and 3 N at 1.95 to 2.21 Å, and lies 0.4 Å off the site, and one N atom has moved 0.9 Å away from the defect's site. At a charge of +1, with one unpaired electron and 55% of the atoms' spin on one N, it has 3 O at 2.16 to 2.27 Å and 3 N at 2.43 to 2.67 Å, where Ta had 3 O at 1.92 to 1.97 Å and 3 N at 1.95 to 2.21 Å, and lies 0.5 Å off the site, and one N atom has moved 1.1 Å away from the defect's site. At a charge of +2, it has 3 O at 2.16 to 2.27 Å and 2 N at 2.42 to 2.61 Å, where Ta had 3 O at 1.92 to 1.97 Å and 3 N at 1.95 to 2.21 Å (of which 1 N is now 2.69 Å away), and lies 0.5 Å off the site, and one N atom has moved 1.2 Å away from the defect's site.", "At a charge of +2, HSE06 leaves a force of 1.4 eV/Å, net of any in the perfect cell, on an atom, so that state might gain up to some tenths of an eV by relaxing.", "The 4f electrons of Nd are held in the core, so any band edge, level or trapping that they would bring is left out. That near the valence-band top, and at so high a charge, (+2/+1) may not lie in the gap at all, given the error of the correction for the cell's size.", "This Nd has no valence electron left to give once the defect's charge is −2, so at 0 and +2 the further holes are on the host's atoms, some of which may have formed a new bond. Only the nearest neighbours are listed, so longer bonds may be left out.", "The remaining notes are on the crystal's structure and ground state.", "The crystal lies 42 meV per atom above another structure of this formula, a measured one (COD 1525454) in space group P2_1/c."]}, "run_times": {"this_property": ["Our DFT code, r²SCAN single point (12 atoms, 72 k-points): 8 s on 4 vCPUs (AMD EPYC).", "Our DFT code, HSE06 single point with band energies (12 atoms, 72 k-points, bands at 7 k-points): 78 s on 16 vCPUs (AMD EPYC).", "Our DFT code, r²SCAN single point with band energies (12 atoms, 135 k-points, bands at 4 k-points): 10 s on 4 vCPUs (AMD EPYC).", "Our DFT code, r²SCAN DFPT Γ-point phonons, permittivity and Born charges with their ground state (12 atoms, 96 k-points, further k-points of its own for the field's response): 35 s on 16 vCPUs (AMD EPYC).", "pydefect, finite-size charge corrections, 27 runs: 2 to 4 s each on 4 vCPUs, summing to 74 s.", "Its runs, timed or not, include those on the perfect crystal, and the semilocal search for the defect's structures."]}}